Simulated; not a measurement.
{"formula": "CaBi2Al2O7", "space_group": "R32", "property": "band gap under pressure", "method": {"name": "r²SCAN, from cells of slightly less and more volume with the shape and atoms relaxed, at 0 K", "program": "dft", "known_error": "In our tests of r²SCAN on nine mostly stiff crystals without moments, the gap's dE/d ln V was on average 1.0 eV from the measured one and its dE/dP 7 meV per GPa, though a soft crystal's error per GPa can be many times that."}, "notes": ["The slopes leave out spin–orbit coupling, which can change them.", "The remaining notes are on the crystal's structure and ground state.", "With spin–orbit coupling a gap in r²SCAN is usually too narrow, so it needn't be nearer the real one than the gap without."], "values": {"gap_slope_with_pressure_meV_per_GPa": -29.7, "gap_slope_with_log_volume_eV": 1.91, "least_direct_gap_slope_with_log_volume_eV": 1.92, "hydrostatic_bulk_modulus_GPa": 64.4}, "structure": {"cell": {"a": 5.351, "c": 22.642}, "sites": [["Ca", "3a", 0, 0, 0], ["Al", "6c", 0, 0, 0.4227], ["Bi", "6c", 0, 0, 0.2188], ["O", "3b", 0, 0, 0.5], ["O", "18f", 0.0102, 0.6483, 0.066]], "relaxed_in": "r²SCAN", "starting_structure": "a guess, made by putting other elements into a structure that a learned potential had relaxed, and scaling its cell"}, "ground_state": {"method": "r²SCAN", "program": "dft", "energy_above_hull_meV_per_atom": 79, "band_gap_eV": 3.81, "band_gap_with_spin_orbit_eV": 3.66, "magnetic_order": "none"}, "notes_on_the_results": {"notes": ["With 2% less and more volume (steps of 0.02 in ln V), and the shape and atoms relaxed, the pressure changes by +1.33 and −1.24 GPa, which is a bulk modulus of 64.4 GPa. Each 1% of volume changes a by 0.28% and c by 0.45%.", "The r²SCAN gap changes by −40 meV when squeezed and by +36 meV when stretched, so dE/d ln V is 1.91 eV and dE/dP is −29.7 meV per GPa.", "The least direct gap changes by −40 meV when squeezed and by +36 meV when stretched, so its dE/d ln V is 1.92 eV and its dE/dP is −29.8 meV per GPa.", "The remaining notes are on the crystal's structure and ground state.", "Without spin–orbit coupling, a wide gap in r²SCAN of an oxide of Bi is typically within about 10% of the measured edge of absorption."]}, "run_times": {"this_property": ["r²SCAN relaxation in a fixed cell, 5 runs (12 atoms, 196 k-points): from 7 s (2 steps) to 15 s (4 steps) on 16 vCPUs (AMD EPYC), summing to 52 s.", "r²SCAN single point with band energies, 3 runs (12 atoms, 49 k-points, bands at 31 k-points): 13 to 14 s each on 4 vCPUs (AMD EPYC), summing to 41 s.", "Together these used 17 vCPU-minutes."]}}